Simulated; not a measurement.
{"formula": "Pd14CuBi", "space_group": "Amm2", "property": "Bader charges", "method": {"name": "r²SCAN, with Bader's analysis of the density", "program": "our DFT code", "known_error": "In our tests on over 100 crystals, our DFT code's and VASP's mean charges of an element differed by 0.01 e in the median, and by about 0.3 e at most, in perchlorates, where our DFT code's match a calculation with all the electrons."}, "notes": ["Sites are numbered by element in the order of the structure's list, and are given only where an element's atoms differ by 0.05 e or more.", "A Bader charge is not an oxidation state: in a salt it's usually smaller, and in an alloy it also counts how the atoms share the space.", "Our own script averages the atoms' charges, and gives any maximum of the density on a bond between two like atoms of a non-metal or metalloid to those atoms.", "Electrons between the atoms, as in an electride, count as an atom's unless the density has a maximum there.", "The values leave out spin–orbit coupling."], "caution": "The crystal's structure or ground state is in some doubt; see the notes after the results.", "structure": {"cell": {"a": 9.119, "b": 5.621, "c": 9.552}, "sites": [["Pd", "2a", 0, 0, 0], ["Pd", "2a", 0, 0, 0.4988], ["Pd", "4c", 0.2445, 0, 0.6691], ["Pd", "4c", 0.2514, 0, 0.1714], ["Pd", "4d", 0, 0.2484, 0.2497], ["Pd", "4e", 0.5, 0.2486, 0.5945], ["Pd", "8f", 0.251, 0.2458, 0.4202], ["Cu", "2b", 0.5, 0, 0.342], ["Bi", "2b", 0.5, 0, 0.8436]], "relaxed_in": "r²SCAN", "starting_structure": "a calculated one from the Alexandria database"}, "values": {"mean_charges_e": {"Pd": -0.07, "Cu": 0.25, "Bi": 0.71}, "charges_of_unlike_sites_e": {"Pd1": -0.01, "Pd2": -0.03, "Pd3": -0.06, "Pd4": -0.05, "Pd5": -0.01, "Pd6": -0.17, "Pd7": -0.09}, "mean_basin_volumes_Å3": {"Pd": 15.4, "Cu": 11.7, "Bi": 17.4}}, "ground_state": {"method": "r²SCAN", "program": "our DFT code", "energy_above_hull_meV_per_atom": 40, "magnetic_order": "ferromagnetic", "kind_of_order_is_decided_in_this_method": false}, "notes_on_the_results": {"notes": ["The remaining notes are on the crystal's structure and ground state.", "The magnetic order is undecided, since the lowest states are too close to rank with confidence. DFT often gives a metal weak moments that the real one lacks, so this one's may not be real."]}, "run_times": {"this_property": ["Our DFT code, r²SCAN single point with Bader charges (16 atoms, 960 k-points, spin-polarised): 2.7 min on 16 vCPUs (AMD EPYC)."]}}